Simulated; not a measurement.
{"formula": "Mg3HgS4", "space_group": "P-43m", "property": "point defect", "of": {"defect": "Hg on S's site"}, "method": {"name": "r²SCAN supercell at one k-point, searched from several starting structures in PBEsol, corrected for its size, and set against HSE06's band edges", "program": "VASP 6.6.1, with our DFT code for the band edges and the permittivity, and pydefect 0.10.1 for the correction"}, "notes": ["The band edges are HSE06's, by our DFT code, 3.0 eV apart. Aligned by the mean electrostatic potential, HSE06's valence-band top lies 0.41 eV below r²SCAN's, and its conduction-band bottom 0.17 eV above r²SCAN's, whose gap is 2.40 eV with the supercell's settings. These values leave out spin–orbit coupling, which narrows the ground state's gap by 0.02 eV. Unless it is said below, a deep level stays put while those edges move, so its depth changes by that edge's shift.", "Only the nearest neighbours are listed, so longer bonds may be left out.", "The remaining notes are on the crystal's structure and ground state.", "The gap in r²SCAN is typically 20 to 30% too narrow, by our tests."], "caution": "Some of these results are doubtful; see the notes after them.", "structure": {"cell": {"a": 5.724}, "sites": [["Mg", "3c", 0, 0.5, 0.5], ["Hg", "1a", 0, 0, 0], ["S", "4e", 0.2587, 0.2587, 0.2587]], "relaxed_in": "r²SCAN", "starting_structure": "a calculated one, made by putting other elements into a structure from the Materials Project or the Crystallography Open Database and relaxing it with the learned potential PET-OMat"}, "values": {"stable_charges": null, "transition_levels": null, "formation_energy_with_fermi_level_at_valence_band_top_eV": null, "formation_energy_with_fermi_level_in_mid_gap_eV": null}, "ground_state": {"method": "r²SCAN", "program": "our DFT code", "energy_above_hull_meV_per_atom": 34, "magnetic_order": "none"}, "notes_on_the_results": {"notes": ["Charges from +2 to −4 were calculated, in a supercell of 48 atoms whose images lie 9.9 Å apart. There, at one mean-value k-point, away from Γ, VASP relaxed 20 defect structures with PBEsol, and then, with r²SCAN, the best at each charge that the defect held. A relaxation stops, often at its first step in the second functional, once it is predicted to gain under 4 meV more in the first or 8 meV in the second, and that gain is counted. One that runs out of steps may have up to 50 meV left. The size correction (after Kumagai and Oba) uses a static permittivity of 8.5.", "The defect's levels aren't settled, since at a charge of −4 the whole cell rearranged. Started from the same rearrangement, the perfect supercell gains nothing that matters in PBEsol, so the rearrangement is the defect's own, and reaches too far for this cell.", "The study goes on without counting those runs of the defect, so none of the numbers below is settled. That leaves no calculated state at a charge of −4, though one there may be stable. It may lie far lower, so any formation energy below may be far too high, and any charge beyond those that were calculated is a guess. As the Fermi level rises through the gap, the defect's charge goes from +2 to +1, then 0. (+2/+1) lies 1.96 eV above the valence-band top and 1.02 eV below the conduction-band bottom: its electron traps itself on a pair of Hg that were 3.02 Å apart. That comes from the closed shell's own orbital, counted from the band edge, which avoids the self-interaction that spreads such a carrier. This level moves with that edge, so HSE06's shift is no part of its depth. In our tests an electron that spreads this far over its neighbours came out up to 1 eV deeper than in HSE06, where that charge often wasn't stable. (+1/0) lies 2.16 eV above the valence-band top and 0.82 eV below the conduction-band bottom.", "At a charge of 0, it has 3 Mg at 2.75 to 3.26 Å, 1 Hg at 2.97 Å and 2 S at 3.19 Å, where S had 3 Mg at 2.45 Å and 1 Hg at 2.57 Å, and lies 1.2 Å off the site, and one Hg atom has moved 1.3 Å off its site. At a charge of +2, it has 1 Hg at 3.02 Å and 3 Mg at 3.08 Å, where S had 3 Mg at 2.45 Å and 1 Hg at 2.57 Å. At a charge of +1 the defect has the trapped electron. It is shared by two Hg, which close from 3.02 to 2.77 Å and hold 33% and 18% of its orbital.", "Formation energy, not settled: 2.32 eV with the Fermi level in mid-gap (−0.66 eV at the valence-band top and 3.46 eV at the conduction-band bottom), under the conditions of growth that favour the defect most, with chemical potentials, counted from the elements at 0 K, of 0.00 eV for Hg and −0.48 eV for S, in equilibrium with elemental Hg and solid HgS from the Materials Project. Under the conditions that favour it least, it costs 0.96 eV more. Where the energy is below zero, the defect would form until it had moved the Fermi level. These energies put the crystal 34 meV per atom above its competing phases of other formulas, so it is taken as level with them, which narrows the chemical potentials' range or fixes them.", "At a charge of +1 the defect can capture a hole from the valence-band top, which frees 1.96 eV. Its luminescence isn't settled, since its levels aren't, so these numbers are only for information. The atoms then move, by 7.2 amu^½ Å in mass-weighted distance, and give 0.64 eV to phonons, so the emission peaks at 1.32 eV. Of that relaxation, 0.16 eV is the correction for the cell's size, mostly for the ions' polarisation beyond it. The motion and its forces are only those within the cell. By the forces that set off that motion, the phonons' mean energy is 26 meV, and so the Huang–Rhys factor is 25. That makes the band 0.30 eV wide at half its height in the cold, and 0.45 eV at 300 K. The two states' parabolas cross 0.68 eV up, which is the classical barrier to capture without light. Any error in HSE06's gap passes into these energies.", "At a charge of −2 and −4 at least one starting structure didn't settle, or rearranged the whole cell, and is left out.", "These further numbers aren't settled. A state at a charge of −4 isn't counted, since the whole cell rearranged. If it is counted, then by r²SCAN's own states, at +2, +1, 0, −1, −2, −3 and −4, without the trapped one, the uncounted state at a charge of −4 misses being stable by 1.37 eV.", "Another form of this crystal is 4 meV per atom lower, so this one may be unstable to a distortion that this supercell can't hold."], "on_the_method": {"known_error": "This sort of defect wasn't checked systematically, but donors' levels deeper than 0.1 eV were 0.4 eV from measured ones on average, and anion vacancies' 0.6 eV; formation energies were 0.5 eV off for Schottky and Frenkel pairs, nearly all in halides, and a like calculation of neutral oxygen vacancies was 0.8 eV off."}}, "run_times": {"this_property": ["Our DFT code, r²SCAN single point (8 atoms, 54 k-points): 3 s on 4 vCPUs (AMD EPYC 9R45).", "Our DFT code, HSE06 single point with band energies (8 atoms, 54 k-points, bands at 2 k-points): 20 s on 16 vCPUs (AMD EPYC).", "Our DFT code, r²SCAN single point with band energies (8 atoms, 5×5×5 k-mesh, bands at 4 k-points): 5 s on 4 vCPUs (Intel Xeon 6975P-C).", "Our DFT code, r²SCAN DFPT Γ-point phonons, permittivity and Born charges with their ground state (8 atoms, 5×5×5 k-mesh, further k-points of its own for the field's response): 23 s on 16 vCPUs (AMD EPYC).", "pydefect, finite-size charge corrections, 28 runs: 2 to 3 s each on 4 vCPUs (Intel Xeon), summing to 58 s.", "Its runs, timed or not, include those on the perfect crystal, and any on an element, but not those behind its hull of competing phases."]}}